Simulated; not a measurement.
{"formula": "CdSnF6", "space_group": "R-3", "property": "point defect", "of": {"defect": "Sn on Cd's site"}, "method": {"name": "r²SCAN supercell at one k-point, searched from several starting structures in PBEsol, relaxed in VASP, given its energies by single points in our DFT code, corrected for its size, and set against HSE06's band edges", "program": "VASP 6.6.1 for the supercells' structures, with our DFT code for their energies, our DFT code for the band edges and the permittivity, and pydefect 0.10.1 for the correction", "known_error": "This sort of defect wasn't checked systematically, but donors' levels deeper than 0.1 eV were 0.4 eV from measured ones on average, and anion vacancies' 0.6 eV; formation energies were 0.5 eV off for Schottky and Frenkel pairs, nearly all in halides, and a like calculation of neutral oxygen vacancies was 0.8 eV off. All those tests but the oxygen vacancies' had VASP's energies for the supercells, and not our DFT code's. The cells weren't relaxed again in our DFT code, which would usually change the energies only slightly. A capture's relaxation and emission peak are more sensitive to that."}, "notes": ["Charges from +2 to 0 were calculated, in a supercell of 48 atoms whose images lie 9.5 Å apart. There, at one mean-value k-point, away from Γ, VASP relaxed ten defect structures with PBEsol, and then, with r²SCAN, the best at each charge that the defect held. A relaxation stops, often at its first step in the second functional, once it is predicted to gain under 4 meV more in the first or 8 meV in the second, and that gain is counted. One that runs out of steps may have up to 50 meV left. The size correction (after Kumagai and Oba) uses a static permittivity of 5.4 to 6.0 by axis.", "The remaining notes are on the crystal's structure and ground state.", "The gap of a halide in r²SCAN is typically 25 to 35% too narrow, by our tests."], "caution": "Some of these results are doubtful; see the notes after them.", "values": {"host_band_gap_eV": 6.25, "stable_charges": [2, 0], "further_charges_may_be_stable": true, "transition_levels": [{"charges": "+2/0", "above_valence_band_eV": 4.15, "below_conduction_band_eV": 2.1}], "formation_energy_with_fermi_level_at_valence_band_top_eV": {"+2": -8.03, "+1": -3.68, "0": 0.28}, "formation_energy_with_fermi_level_in_mid_gap_eV": -1.78, "growth_for_these_energies": {"favours_the_defect": "most", "chemical_potentials_from_elements_at_0_K_eV": {"Sn": -1.58, "Cd": -1.92}, "in_equilibrium_with": ["solid SnF₃ (structure by analogy)"]}, "opposite_growth": {"chemical_potentials_from_elements_at_0_K_eV": {"Sn": -9.33, "Cd": -5.31}, "in_equilibrium_with": ["F₂ gas at 1000 K and 1 bar", "solid CdF₂ from the Materials Project"], "adds_to_formation_energy_eV": 4.37}, "capture_of_a_carrier": {"charge_before": 0, "captures": "hole", "zero_phonon_line_eV": 3.96, "relaxation_energy_eV": 1.74, "mean_phonon_energy_meV": 49, "huang_rhys_factor": 35.8, "classical_barrier_to_nonradiative_capture_eV": 0.71, "emission_peak_if_radiative_eV": 2.22, "emission_width_at_300_K_eV": 0.8}}, "structure": {"cell": {"a": 5.287, "c": 14.849}, "sites": [["Cd", "3a", 0, 0, 0], ["Sn", "3b", 0, 0, 0.5], ["F", "18f", 0.0158, 0.3109, 0.5775]], "relaxed_in": "r²SCAN", "starting_structure": "a calculated one from the Materials Project"}, "ground_state": {"method": "r²SCAN", "program": "our DFT code", "energy_above_hull_meV_per_atom": 0, "magnetic_order": "none"}, "notes_on_the_results": {"notes": ["Aligned by the mean electrostatic potential, HSE06's valence-band top lies 1.00 eV below r²SCAN's, and its conduction-band bottom 0.38 eV above r²SCAN's, whose gap is 4.87 eV with the supercell's settings. These values leave out spin–orbit coupling, which hardly changes the ground state's gap. Unless it is said below, a deep level stays put while those edges move, so its depth changes by that edge's shift.", "The formation energies and levels are from single points in our DFT code with r²SCAN, at the same k-point, on the structures that VASP relaxed: the perfect cell's and the defect's at charges of +2, +1 and 0. The elements' energies are our DFT code's too, as the chemical potentials are. The structures, the spins, the orbitals that decide which states count and the relaxation that follows a capture are VASP's. So are r²SCAN's own gap and band edges above, and the energy by which the perfect crystal traps a carrier, which therefore compares only roughly with the energies here.", "The level (+2/0) takes more than one electron at once (negative U), and there the charge +1 lies 0.20 eV higher.", "At a charge of +2, it has 6 F at 1.99 Å, where Cd had 6 F at 2.23 Å. At a charge of 0, it has 6 F at 2.35 Å, where Cd had 6 F at 2.23 Å.", "At a charge of 0 the defect can capture a hole from the valence-band top, which frees 3.96 eV. The atoms then move, by 4.0 amu^½ Å in mass-weighted distance, and give 1.74 eV to phonons, so the emission peaks at 2.22 eV. Of that relaxation, 0.55 eV is the correction for the cell's size, mostly for the ions' polarisation beyond it. The motion and its forces are only those within the cell. By the forces that set off that motion, the phonons' mean energy is 49 meV, and so the Huang–Rhys factor is 36. That makes the band 0.68 eV wide at half its height in the cold, and 0.80 eV at 300 K. The two states' parabolas cross 0.71 eV up, which is the classical barrier to capture without light. Any error in HSE06's gap passes into these energies. This capture is at the level (+1/0), 3.96 eV above the valence-band top and 2.29 eV below the conduction-band bottom. That isn't among the levels above, since the state at a charge of +1 misses being stable by 0.20 eV where it comes nearest. In that state, with one unpaired electron and 49% of the atoms' spin on one Sn, it has 6 F at 2.14 Å, where Cd had 6 F at 2.23 Å. Stiff modes rule the phonons' mean energy, so the Huang–Rhys factor is a lower bound. The hole is taken from its band's edge, though by this method it first traps itself in this crystal, by 1.47 eV, which would lower the zero-phonon line by as much. In our tests in GaN, this method's emission peaks were 0.15 to 0.9 eV too low.", "No run was made at a negative charge, since the search stops where PBEsol shows no level of the defect's own for more electrons, so such a state isn't ruled out.", "F₂ is taken as no richer than at 1000 K and 1 bar, and all else is at 0 K. With the Fermi level less than 4.01 eV above the valence-band top its energy is below zero, so it would form until it had pushed the Fermi level back.", "The size correction reaches 1.9 eV, so the energy at a charge of +2 is less sure. Only the nearest neighbours are listed, so longer bonds may be left out. HSE06 often makes so wide a gap too narrow, by a few tenths of an eV or, in the widest, by over 2 eV, so levels may lie further from one edge or both than is given, and one just inside the true gap may be missed. The edges' error also passes into the formation energies of charged states, and of those with a shallow or localised carrier."]}, "run_times": {"this_property": ["Our DFT code, r²SCAN single point (8 atoms, 98 k-points): 4 s on 4 vCPUs (AMD EPYC 9R45).", "Our DFT code, HSE06 single point with band energies (8 atoms, 50 k-points, bands at 1 k-point): 19 s on 16 vCPUs (AMD EPYC).", "Our DFT code, r²SCAN single point with band energies (8 atoms, 196 k-points, bands at 4 k-points): 7 s on 4 vCPUs (Intel Xeon).", "Our DFT code, r²SCAN DFPT Γ-point phonons, permittivity and Born charges with their ground state (8 atoms, 98 k-points, further k-points of its own for the field's response): 18 s on 16 vCPUs (AMD EPYC).", "pydefect, finite-size charge corrections, 10 runs: 2 to 3 s each on 4 vCPUs (AMD EPYC), summing to 26 s.", "Our DFT code, r²SCAN single point, 4 runs (48 atoms, 1 k-point): from 14 s to 29 s on 4 vCPUs (Intel Xeon), summing to 87 s.", "Its runs, timed or not, include those on the perfect crystal, and any on an element, but not those behind its hull of competing phases."]}}